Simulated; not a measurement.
{"material": "amorphous La₀.₆Zr₀.₄O₁.₇ on Si", "family": "amorphous insulators on silicon, germanium and other cubic channels", "design": {"channel": "Si", "host": "La", "guest": "Zr", "share": 0.4, "nitrogen": 0}, "what": "one periodic stack of amorphous La₀.₆Zr₀.₄O₁.₇ and Si(001), with two interfaces", "formula": "La24Zr16O84Si88", "method": "A stack is periodic, with two abrupt interfaces on Si(001), and has no native oxide, interlayer, hydrogen or fixed charge. The insulator has just enough extra anions to take the electrons of the faces' cut bonds. The insulator was melted and quenched between the faces by the learned potential PET-MAD, with every mass set to 25 u, under restraints that keep the channel whole, its back bonds free of anions, the anions apart and the film unpolarised. Then r²SCAN relaxed it for up to about eight steps at one k-point, with the channel's inner planes held, and lined up the two sides by the potentials at their atoms. The insulator's edges are medians over 6 cells of the glass alone, which PET-MAD quenched and r²SCAN relaxed. They are from PBE0 with 1/ε∞ of exact exchange, in one snapshot of PET-MAD's zero-point and 300 K vibrations. The channel's edges are HSE06's at r²SCAN's lattice, with the valence edge raised as spin–orbit coupling raises r²SCAN's. The code is our DFT code, but for the channel's lattice and spin–orbit shift and the glass's ε∞, which are VASP's.", "check_against_measurements": {"summary": "This method failed its check, against internal photoemission from one group on 12 channels and photoemission from seven groups on silicon. Between channels, a change in the insulator's conduction edge over the channel's valence edge was 0.68 eV off (root mean square), where 0.5 was allowed and predicting no change gives 0.70. A change of insulator was 0.69 eV off for electrons, against 0.64, and 0.87 for holes, against 0.92. Without silica, both were about twice as far off as predicting no change. Against internal photoemission, the conduction edges of insulators other than silica lay 0.5 eV too low on silicon, on average, and 0.5 eV too high on germanium. Barriers for holes were 0.7 eV too high on average, and Al₂O₃'s and HfO₂'s on silicon 0.9 to 2.3 eV too high. Nine of the alloy channels weren't compared, SiGe among them. The channel's gap, which the barrier for electrons subtracts, is unchecked, as are the density, the permittivity and the bonds.", "properties": {}}, "caveats": ["The potential feels no long-range field, and it sets where the ions near the interface end up, and so the interface's dipole. Melting eight pairs again in r²SCAN moved their mean barriers by up to 0.7 eV, and the standard errors leave that out.", "A stack has a gap if r²SCAN gives it over 0.3 eV at its one k-point. The others are averaged in, and the mean is unsound if they are the majority.", "By our own rule, a cell is partly crystallised if its cations' strongest Bragg peak is over half a perfect crystal's. Glassy ones have 0.15 to 0.4 of it, and some lie between.", "The hybrid's gaps of these glasses can miss those of real films by about 2 eV either way. Silica's is 9.9 eV against a measured 8.9 (Afanas'ev and Stesmans, 2000)."], "against_photoemission": "This very pair wasn't compared. In the check's AlLaO₃ on Si, the insulator's conduction edge over the channel's valence edge is within 0.1 eV of one group's measured value, and the barrier for holes is 0.36 eV above what follows from that group's gap of the insulator. In the check's LaLuO₃ on Si, the insulator's conduction edge over the channel's valence edge is 0.12 eV below one group's measured value, and the barrier for holes is 0.21 eV above what follows from that group's gap of the insulator. In the check's LaScO₃ on Si, the insulator's conduction edge over the channel's valence edge is 0.18 eV below one group's measured value, and the barrier for holes is within 0.1 eV of what follows from that group's gap of the insulator. This design may miss by another amount.", "this_stack": {"electron_barrier_ev": 2.027, "hole_barrier_ev": 2.405, "r2scan_gap_at_one_k_point_ev": 1.248}, "mean_of_all_stacks": {"electron_barrier_ev": 1.835, "hole_barrier_ev": 2.598, "percent_with_a_gap": 100.0}, "partly_crystallised": false, "strongest_bragg_peak_of_the_cations": 0.387, "mean_atom_of_the_channel_faces": {"bonds_to_insulator_anions": 2.0, "bonds_to_insulator_cations": 0.0, "bonds_along_the_face": 0.0, "share_with_under_four_bonds": 0.0}, "largest_force_left_ev_angstrom": 0.033, "quench_ps": 13.8, "structure_from_learned_potential": {"lattice_angstrom": [[10.88, 0.0, 0.0], [0.0, 10.88, 0.0], [0.0, 0.0, 31.72]], "sites_fractional": [["Si", 0.9834, 0.9785, 0.4201], ["Si", 0.2642, 0.2692, 0.4342], ["Si", 0.0166, 0.5241, 0.431], ["Si", 0.2324, 0.7283, 0.424], ["Si", 0.5221, 0.0255, 0.4292], ["Si", 0.7425, 0.2193, 0.4317], ["Si", 0.4777, 0.4759, 0.4366], ["Si", 0.7708, 0.7809, 0.4266], ["Si", 0.122, 0.3741, 0.3897], ["Si", 0.3736, 0.1303, 0.3887], ["Si", 0.1287, 0.8705, 0.3817], ["Si", 0.3814, 0.6174, 0.3873], ["Si", 0.6293, 0.3737, 0.3932], ["Si", 0.8713, 0.1225, 0.3822], ["Si", 0.6228, 0.8802, 0.3853], ["Si", 0.8729, 0.6264, 0.3875], ["Si", 0.001, 0.2524, 0.3438], ["Si", 0.2544, 0.0036, 0.3433], ["Si", 0.9972, 0.7464, 0.3419], ["Si", 0.2488, 0.4966, 0.3443], ["Si", 0.5027, 0.2536, 0.3455], ["Si", 0.747, 0.9987, 0.3408], ["Si", 0.4995, 0.7491, 0.3439], ["Si", 0.7476, 0.4981, 0.3459], ["Si", 0.125, 0.125, 0.3001], ["Si", 0.375, 0.375, 0.3001], ["Si", 0.125, 0.625, 0.3001], ["Si", 0.375, 0.875, 0.3001], ["Si", 0.625, 0.125, 0.3001], ["Si", 0.875, 0.375, 0.3001], ["Si", 0.625, 0.625, 0.3001], ["Si", 0.875, 0.875, 0.3001], ["Si", 0.0, 0.0, 0.2572], ["Si", 0.25, 0.25, 0.2572], ["Si", 0.0, 0.5, 0.2572], ["Si", 0.25, 0.75, 0.2572], ["Si", 0.5, 0.0, 0.2572], ["Si", 0.75, 0.25, 0.2572], ["Si", 0.5, 0.5, 0.2572], ["Si", 0.75, 0.75, 0.2572], ["Si", 0.125, 0.375, 0.2144], ["Si", 0.375, 0.125, 0.2144], ["Si", 0.125, 0.875, 0.2144], ["Si", 0.375, 0.625, 0.2144], ["Si", 0.625, 0.375, 0.2144], ["Si", 0.875, 0.125, 0.2144], ["Si", 0.625, 0.875, 0.2144], ["Si", 0.875, 0.625, 0.2144], ["Si", 0.0, 0.25, 0.1715], ["Si", 0.25, 0.0, 0.1715], ["Si", 0.0, 0.75, 0.1715], ["Si", 0.25, 0.5, 0.1715], ["Si", 0.5, 0.25, 0.1715], ["Si", 0.75, 0.0, 0.1715], ["Si", 0.5, 0.75, 0.1715], ["Si", 0.75, 0.5, 0.1715], ["Si", 0.125, 0.125, 0.1286], ["Si", 0.375, 0.375, 0.1286], ["Si", 0.125, 0.625, 0.1286], ["Si", 0.375, 0.875, 0.1286], ["Si", 0.625, 0.125, 0.1286], ["Si", 0.875, 0.375, 0.1286], ["Si", 0.625, 0.625, 0.1286], ["Si", 0.875, 0.875, 0.1286], ["Si", 0.0045, 0.9996, 0.0852], ["Si", 0.2468, 0.2516, 0.0853], ["Si", 0.0012, 0.5005, 0.0853], ["Si", 0.2543, 0.7434, 0.0833], ["Si", 0.502, 0.9994, 0.085], ["Si", 0.7507, 0.2484, 0.0846], ["Si", 0.5, 0.5042, 0.083], ["Si", 0.7439, 0.7503, 0.0852], ["Si", 0.1272, 0.3796, 0.0406], ["Si", 0.3751, 0.1261, 0.0438], ["Si", 0.1234, 0.8654, 0.042], ["Si", 0.3817, 0.6285, 0.0345], ["Si", 0.6233, 0.3729, 0.0413], ["Si", 0.8872, 0.1315, 0.0418], ["Si", 0.6215, 0.873, 0.0395], ["Si", 0.8635, 0.6173, 0.0441], ["Si", 0.9795, 0.2856, 0.9953], ["Si", 0.2624, 0.987, 0.0031], ["Si", 0.9717, 0.7522, 0.0024], ["Si", 0.2749, 0.4747, 0.9953], ["Si", 0.4864, 0.2596, 0.9985], ["Si", 0.7806, 0.9794, 0.0056], ["Si", 0.4765, 0.7866, 0.9883], ["Si", 0.7597, 0.4823, 0.9972], ["La", 0.9425, 0.2948, 0.8716], ["O", 0.7691, 0.813, 0.6], ["O", 0.0598, 0.0877, 0.7174], ["O", 0.1625, 0.4552, 0.6685], ["O", 0.0852, 0.477, 0.5661], ["Zr", 0.2882, 0.4127, 0.8275], ["O", 0.287, 0.5946, 0.8363], ["Zr", 0.4807, 0.8423, 0.7035], ["O", 0.9747, 0.4944, 0.4786], ["O", 0.8222, 0.9909, 0.5321], ["Zr", 0.0677, 0.5216, 0.7357], ["La", 0.1157, 0.877, 0.7075], ["O", 0.2661, 0.0521, 0.8739], ["O", 0.0361, 0.2566, 0.9494], ["O", 0.0423, 0.0417, 0.4618], ["O", 0.8202, 0.2411, 0.475], ["La", 0.0006, 0.2133, 0.6584], ["O", 0.4683, 0.9716, 0.4734], ["O", 0.3937, 0.2879, 0.7906], ["O", 0.0643, 0.2031, 0.806], ["O", 0.6285, 0.1245, 0.4458], ["O", 0.2185, 0.5028, 0.9496], ["O", 0.3706, 0.1055, 0.5546], ["O", 0.2093, 0.8111, 0.9088], ["O", 0.8314, 0.3336, 0.8094], ["O", 0.1989, 0.4309, 0.7727], ["O", 0.9143, 0.5229, 0.8731], ["La", 0.0227, 0.9003, 0.59], ["Zr", 0.7765, 0.8002, 0.5353], ["La", 0.5779, 0.0906, 0.5445], ["O", 0.9278, 0.8223, 0.7407], ["O", 0.5761, 0.5369, 0.6154], ["O", 0.8805, 0.8721, 0.9887], ["La", 0.6042, 0.8694, 0.8082], ["O", 0.182, 0.2021, 0.6232], ["O", 0.1966, 0.9146, 0.6337], ["La", 0.3868, 0.4619, 0.6574], ["O", 0.894, 0.4184, 0.6205], ["O", 0.2755, 0.0742, 0.7931], ["Zr", 0.3005, 0.7741, 0.6099], ["O", 0.7238, 0.2317, 0.8877], ["La", 0.1353, 0.6455, 0.5252], ["O", 0.3812, 0.4027, 0.5796], ["Zr", 0.37, 0.8883, 0.9002], ["O", 0.5042, 0.7754, 0.9376], ["La", 0.8906, 0.176, 0.7621], ["O", 0.954, 0.5901, 0.7802], ["O", 0.0873, 0.0571, 0.5437], ["Zr", 0.1158, 0.04, 0.8281], ["La", 0.7753, 0.6836, 0.7182], ["O", 0.5628, 0.377, 0.6853], ["Zr", 0.5904, 0.7335, 0.6044], ["O", 0.3766, 0.3608, 0.9816], ["La", 0.1083, 0.6074, 0.8965], ["O", 0.2236, 0.8312, 0.5499], ["O", 0.128, 0.6275, 0.4408], ["La", 0.2107, 0.2278, 0.744], ["O", 0.8661, 0.3808, 0.9842], ["O", 0.7101, 0.7532, 0.4724], ["O", 0.4885, 0.0423, 0.8883], ["O", 0.1199, 0.6887, 0.6075], ["La", 0.2006, 0.2767, 0.5583], ["O", 0.1568, 0.3762, 0.8694], ["O", 0.9621, 0.2585, 0.5478], ["O", 0.7418, 0.0383, 0.9613], ["Zr", 0.4089, 0.1348, 0.8323], ["La", 0.8638, 0.4345, 0.5388], ["O", 0.5065, 0.5282, 0.4841], ["La", 0.2514, 0.9969, 0.5015], ["O", 0.6509, 0.8637, 0.738], ["O", 0.7017, 0.5336, 0.9533], ["O", 0.2224, 0.2185, 0.4797], ["O", 0.6288, 0.1301, 0.6114], ["O", 0.9702, 0.6094, 0.6855], ["La", 0.7781, 0.6931, 0.8962], ["O", 0.9517, 0.7409, 0.5346], ["O", 0.403, 0.8307, 0.8431], ["Zr", 0.9466, 0.8037, 0.8043], ["O", 0.9724, 0.7839, 0.8717], ["La", 0.6947, 0.333, 0.6353], ["O", 0.5411, 0.2129, 0.9537], ["O", 0.4269, 0.6728, 0.5648], ["O", 0.282, 0.7806, 0.4689], ["O", 0.3686, 0.3753, 0.4434], ["Zr", 0.7923, 0.5151, 0.8106], ["La", 0.2395, 0.2356, 0.9236], ["Zr", 0.9375, 0.1163, 0.5107], ["O", 0.6627, 0.533, 0.8595], ["O", 0.1425, 0.8528, 0.8036], ["O", 0.4413, 0.7632, 0.7615], ["O", 0.2001, 0.0479, 0.9617], ["La", 0.4932, 0.7536, 0.4964], ["O", 0.399, 0.3031, 0.8716], ["La", 0.7245, 0.9908, 0.6585], ["O", 0.7771, 0.7273, 0.8172], ["Zr", 0.2884, 0.7369, 0.7943], ["O", 0.6559, 0.3569, 0.5553], ["O", 0.7152, 0.9168, 0.8784], ["Zr", 0.6612, 0.0685, 0.9071], ["Zr", 0.5275, 0.489, 0.5556], ["O", 0.6237, 0.7564, 0.6666], ["O", 0.9352, 0.9878, 0.807], ["O", 0.3631, 0.2368, 0.6931], ["La", 0.5446, 0.2141, 0.7318], ["O", 0.5926, 0.8711, 0.5455], ["O", 0.1878, 0.675, 0.7443], ["Zr", 0.043, 0.5336, 0.6314], ["O", 0.366, 0.6771, 0.6596], ["O", 0.9998, 0.7017, 0.9552], ["La", 0.5911, 0.3908, 0.9055], ["O", 0.9298, 0.0221, 0.6386], ["O", 0.0295, 0.0922, 0.8832], ["La", 0.0346, 0.9283, 0.9268], ["O", 0.3179, 0.9302, 0.7058], ["O", 0.5561, 0.0823, 0.7998], ["O", 0.459, 0.8764, 0.6207], ["O", 0.7042, 0.5298, 0.7578], ["O", 0.7681, 0.185, 0.694], ["O", 0.3692, 0.8959, 0.9822], ["O", 0.532, 0.028, 0.6907], ["La", 0.3573, 0.0741, 0.6424], ["O", 0.6723, 0.6382, 0.5471], ["O", 0.8818, 0.8784, 0.4375], ["O", 0.006, 0.3409, 0.7253]]}, "structure_after_r2scan": {"lattice_angstrom": [[10.88, 0.0, 0.0], [0.0, 10.88, 0.0], [0.0, 0.0, 31.72]], "sites_fractional": [["Si", 0.9842, 0.9763, 0.4204], ["Si", 0.2645, 0.2691, 0.4342], ["Si", 0.0179, 0.5244, 0.4306], ["Si", 0.2329, 0.7283, 0.4236], ["Si", 0.5225, 0.0263, 0.4294], ["Si", 0.7426, 0.219, 0.4324], ["Si", 0.4772, 0.4752, 0.4365], ["Si", 0.7709, 0.7811, 0.4264], ["Si", 0.1224, 0.3739, 0.3898], ["Si", 0.3737, 0.1303, 0.3889], ["Si", 0.1288, 0.8701, 0.3815], ["Si", 0.3818, 0.617, 0.3873], ["Si", 0.6301, 0.3738, 0.3938], ["Si", 0.8725, 0.1224, 0.3831], ["Si", 0.6234, 0.8812, 0.3853], ["Si", 0.873, 0.6264, 0.3877], ["Si", 0.0012, 0.252, 0.3437], ["Si", 0.2546, 0.0036, 0.3432], ["Si", 0.9969, 0.7462, 0.3418], ["Si", 0.2487, 0.4963, 0.3441], ["Si", 0.5031, 0.2536, 0.3455], ["Si", 0.7481, 0.9998, 0.3409], ["Si", 0.5, 0.7493, 0.3438], ["Si", 0.7478, 0.4981, 0.3456], ["Si", 0.125, 0.125, 0.3001], ["Si", 0.375, 0.375, 0.3001], ["Si", 0.125, 0.625, 0.3001], ["Si", 0.375, 0.875, 0.3001], ["Si", 0.625, 0.125, 0.3001], ["Si", 0.875, 0.375, 0.3001], ["Si", 0.625, 0.625, 0.3001], ["Si", 0.875, 0.875, 0.3001], ["Si", 0.0, 0.0, 0.2572], ["Si", 0.25, 0.25, 0.2572], ["Si", 0.0, 0.5, 0.2572], ["Si", 0.25, 0.75, 0.2572], ["Si", 0.5, 0.0, 0.2572], ["Si", 0.75, 0.25, 0.2572], ["Si", 0.5, 0.5, 0.2572], ["Si", 0.75, 0.75, 0.2572], ["Si", 0.125, 0.375, 0.2144], ["Si", 0.375, 0.125, 0.2144], ["Si", 0.125, 0.875, 0.2144], ["Si", 0.375, 0.625, 0.2144], ["Si", 0.625, 0.375, 0.2144], ["Si", 0.875, 0.125, 0.2144], ["Si", 0.625, 0.875, 0.2144], ["Si", 0.875, 0.625, 0.2144], ["Si", 0.0, 0.25, 0.1715], ["Si", 0.25, 0.0, 0.1715], ["Si", 0.0, 0.75, 0.1715], ["Si", 0.25, 0.5, 0.1715], ["Si", 0.5, 0.25, 0.1715], ["Si", 0.75, 0.0, 0.1715], ["Si", 0.5, 0.75, 0.1715], ["Si", 0.75, 0.5, 0.1715], ["Si", 0.125, 0.125, 0.1286], ["Si", 0.375, 0.375, 0.1286], ["Si", 0.125, 0.625, 0.1286], ["Si", 0.375, 0.875, 0.1286], ["Si", 0.625, 0.125, 0.1286], ["Si", 0.875, 0.375, 0.1286], ["Si", 0.625, 0.625, 0.1286], ["Si", 0.875, 0.875, 0.1286], ["Si", 0.0037, 0.9999, 0.0856], ["Si", 0.2466, 0.252, 0.0859], ["Si", 0.0, 0.5013, 0.0858], ["Si", 0.2535, 0.7446, 0.0837], ["Si", 0.5012, 0.9996, 0.0855], ["Si", 0.7501, 0.2494, 0.0851], ["Si", 0.4994, 0.5046, 0.0835], ["Si", 0.7437, 0.7507, 0.0857], ["Si", 0.1256, 0.3797, 0.042], ["Si", 0.3742, 0.1266, 0.0445], ["Si", 0.1216, 0.8659, 0.0423], ["Si", 0.3808, 0.6294, 0.0352], ["Si", 0.6219, 0.3733, 0.042], ["Si", 0.8864, 0.1326, 0.0428], ["Si", 0.6212, 0.8735, 0.0403], ["Si", 0.8632, 0.6187, 0.0446], ["Si", 0.9797, 0.2852, 0.9967], ["Si", 0.2608, 0.988, 0.0042], ["Si", 0.9686, 0.7553, 0.0025], ["Si", 0.2709, 0.4762, 0.9972], ["Si", 0.4826, 0.2621, 0.9994], ["Si", 0.7781, 0.9822, 0.007], ["Si", 0.4757, 0.7882, 0.9897], ["Si", 0.7594, 0.4825, 0.9985], ["La", 0.9441, 0.2996, 0.8717], ["O", 0.77, 0.8133, 0.5992], ["O", 0.0634, 0.0916, 0.7185], ["O", 0.1667, 0.4626, 0.6704], ["O", 0.0868, 0.4764, 0.5664], ["Zr", 0.2869, 0.4144, 0.8271], ["O", 0.2826, 0.5966, 0.8359], ["Zr", 0.478, 0.8392, 0.7026], ["O", 0.977, 0.493, 0.4782], ["O", 0.8263, 0.9896, 0.5324], ["Zr", 0.0689, 0.5243, 0.7347], ["La", 0.1104, 0.8835, 0.7046], ["O", 0.2705, 0.0558, 0.8737], ["O", 0.0354, 0.2568, 0.9507], ["O", 0.0452, 0.0382, 0.462], ["O", 0.8194, 0.2398, 0.4761], ["La", 0.9991, 0.2083, 0.6579], ["O", 0.4682, 0.9726, 0.4736], ["O", 0.3949, 0.2897, 0.7902], ["O", 0.068, 0.2092, 0.8062], ["O", 0.6286, 0.1248, 0.4469], ["O", 0.2151, 0.5071, 0.9516], ["O", 0.3732, 0.1064, 0.555], ["O", 0.2114, 0.8144, 0.9105], ["O", 0.8311, 0.3387, 0.8097], ["O", 0.1984, 0.4344, 0.7724], ["O", 0.9185, 0.5264, 0.8734], ["La", 0.0248, 0.897, 0.5897], ["Zr", 0.7771, 0.7985, 0.5346], ["La", 0.5805, 0.0924, 0.5432], ["O", 0.9274, 0.8282, 0.7409], ["O", 0.5792, 0.5362, 0.6154], ["O", 0.8783, 0.8762, 0.9896], ["La", 0.6027, 0.8675, 0.8077], ["O", 0.1815, 0.2048, 0.6236], ["O", 0.2031, 0.9161, 0.6316], ["La", 0.3923, 0.4629, 0.658], ["O", 0.8971, 0.4153, 0.6214], ["O", 0.2785, 0.076, 0.7927], ["Zr", 0.3045, 0.7735, 0.6092], ["O", 0.7277, 0.2333, 0.8894], ["La", 0.1355, 0.6444, 0.5248], ["O", 0.3843, 0.4023, 0.5806], ["Zr", 0.3722, 0.8896, 0.9], ["O", 0.5037, 0.7777, 0.9391], ["La", 0.8935, 0.1834, 0.762], ["O", 0.9502, 0.5928, 0.7783], ["O", 0.0883, 0.0549, 0.5442], ["Zr", 0.1192, 0.0452, 0.8277], ["La", 0.7765, 0.6855, 0.7191], ["O", 0.5684, 0.3784, 0.6861], ["Zr", 0.5931, 0.7325, 0.6044], ["O", 0.3704, 0.3614, 0.9845], ["La", 0.112, 0.6107, 0.8966], ["O", 0.2269, 0.828, 0.5493], ["O", 0.129, 0.6276, 0.4409], ["La", 0.2143, 0.2318, 0.743], ["O", 0.8663, 0.381, 0.987], ["O", 0.7092, 0.7508, 0.472], ["O", 0.4923, 0.042, 0.888], ["O", 0.1261, 0.6876, 0.6087], ["La", 0.2027, 0.2772, 0.5586], ["O", 0.1587, 0.3807, 0.8706], ["O", 0.9622, 0.255, 0.5491], ["O", 0.7344, 0.0437, 0.9637], ["Zr", 0.4118, 0.1377, 0.8319], ["La", 0.8669, 0.4318, 0.5386], ["O", 0.5063, 0.5271, 0.4843], ["La", 0.2526, 0.9961, 0.5019], ["O", 0.6488, 0.8625, 0.7383], ["O", 0.7025, 0.5338, 0.9545], ["O", 0.2208, 0.2187, 0.4798], ["O", 0.6336, 0.1286, 0.6106], ["O", 0.9692, 0.6114, 0.6845], ["La", 0.7823, 0.6962, 0.8973], ["O", 0.9515, 0.7363, 0.5361], ["O", 0.4036, 0.8294, 0.8435], ["Zr", 0.9479, 0.8109, 0.8043], ["O", 0.9761, 0.7877, 0.8717], ["La", 0.6968, 0.3326, 0.6346], ["O", 0.534, 0.2172, 0.9541], ["O", 0.4284, 0.6707, 0.5649], ["O", 0.2831, 0.7815, 0.4683], ["O", 0.3691, 0.3741, 0.4449], ["Zr", 0.7929, 0.5207, 0.8109], ["La", 0.2391, 0.2351, 0.9231], ["Zr", 0.9401, 0.1149, 0.5106], ["O", 0.6662, 0.5369, 0.8608], ["O", 0.1424, 0.8563, 0.8048], ["O", 0.4391, 0.7639, 0.761], ["O", 0.2005, 0.0487, 0.9624], ["La", 0.4928, 0.753, 0.4966], ["O", 0.4002, 0.305, 0.8715], ["La", 0.7258, 0.9858, 0.6581], ["O", 0.7801, 0.7319, 0.8182], ["Zr", 0.2862, 0.739, 0.7936], ["O", 0.6573, 0.356, 0.5548], ["O", 0.7219, 0.9164, 0.8814], ["Zr", 0.6634, 0.0689, 0.9076], ["Zr", 0.5292, 0.4883, 0.5553], ["O", 0.6293, 0.7584, 0.6662], ["O", 0.9375, 0.9939, 0.8076], ["O", 0.3677, 0.2375, 0.6921], ["La", 0.5471, 0.2094, 0.7304], ["O", 0.5949, 0.8712, 0.5446], ["O", 0.1844, 0.6785, 0.7443], ["Zr", 0.0457, 0.533, 0.632], ["O", 0.3767, 0.6818, 0.6604], ["O", 0.9942, 0.7055, 0.9551], ["La", 0.5925, 0.392, 0.9051], ["O", 0.9406, 0.003, 0.6449], ["O", 0.0373, 0.0984, 0.8836], ["La", 0.0345, 0.9306, 0.9259], ["O", 0.3169, 0.9294, 0.7051], ["O", 0.5589, 0.0829, 0.7999], ["O", 0.4625, 0.8759, 0.6194], ["O", 0.6969, 0.5388, 0.7602], ["O", 0.7718, 0.1826, 0.6932], ["O", 0.3693, 0.8973, 0.9849], ["O", 0.5328, 0.025, 0.6899], ["La", 0.3616, 0.0742, 0.6404], ["O", 0.6737, 0.637, 0.5471], ["O", 0.8818, 0.8779, 0.4387], ["O", 0.0061, 0.3423, 0.7242]]}, "definitions": "The barrier for holes is the channel's valence edge less the insulator's, and that for electrons is the insulator's conduction edge less the channel's. By our own rule, the glass's valence edge passes over one filled level for every 20 anions, which in oxides usually puts it 0.2 to 0.7 eV under the highest, and with nitrogen can put it further. Its conduction edge passes over up to as many empty levels that are spread over fewer than ten atoms.", "run_times": ["r²SCAN and HSE06 on the channel's crystal in our DFT code (8 atoms): 26 s on 16 vCPUs (Intel Xeon).", "melt, quench and vibrations of the glass with PET-MAD, 6 runs (100 atoms): 2,197 to 2,716 s each on 4 vCPUs (AMD EPYC).", "r²SCAN relaxation of the glass in our DFT code, 6 runs (100 atoms): 167 to 1,066 s each on 16 vCPUs (AMD EPYC, Intel Xeon).", "levels of the glass in our DFT code, once with HSE06 and twice with dielectric-dependent PBE0, 6 runs (100 atoms): 274 to 711 s each on 16 vCPUs (AMD EPYC, Intel Xeon).", "melt and quench of the insulator on the channel with PET-MAD, 10 runs (212 atoms): 546 to 983 s each on 16 vCPUs (AMD EPYC, Intel Xeon).", "r²SCAN relaxation of the stack in our DFT code, 10 runs (212 atoms): 111 to 246 s each on 16 vCPUs (AMD EPYC, Intel Xeon)."]}